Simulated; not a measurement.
{"material": "ZnO with Li on 8.33% of the cation sites and Ga on 8.33% of the cation sites, stress-free", "wanted": "its permittivity, stiffness and piezoelectric constants", "series": ["ZnO with 4 Li on cation sites and 4 X on cation sites, in a cell of 48 formula units, stress-free: the element X changes", "ZnO with n Li on cation sites and n Ga on cation sites, in a cell of 48 formula units, stress-free: the number n changes"], "method": "Plane-wave PAW DFT in our DFT code, at 0 K, in a neutral periodic cell of 48 formula units, Zn40Li4Ga4O48, with a smooth cutoff centred at 570 eV (510 in HSE06). Structures were searched with the learned potential PET-MAD, and relaxed on the forces of r²SCAN+rVV10. The cations are in one fixed quasi-random arrangement. The cell's a and c are relaxed, and it keeps its hexagonal shape. Values in r²SCAN, PBEsol, LDA and HSE06 are each relaxed again in that functional, on its own lattice. Gaps are between the last filled and the first empty level on four k-points that include Γ, after a search for lower electronic states. Optical permittivities and Born charges are by perturbation theory, on k-points that our DFT code refines. The ions' harmonic response, the stiffness and the Berry phases are by finite differences on a shifted 2×2×2 k-mesh, and in HSE06 on those four points.", "definitions": "Permittivities are relative and at fixed strain, stiffnesses are at fixed field, and piezoelectric constants are the proper ones. All are those of one domain, with no part from moving walls, hopping defects or a change of phase. Axis 3 is c, from a cation to the anion that it bonds along c, and the tensors are averaged about it. d33f = e33/C33 and e31f = e31 − e33·C13/C33 are a clamped film's, kt² = e33²/(e33² + ε₀·ε33·C33), and the sound speed is the longitudinal one at open circuit. The effective polar frequency is that at which one vibration with all the Born charges' strength would give the ions' part of the permittivity. The shifts are means along axis 3, for a field or a strain along it, and linearity is tested only there. Coordinations are Hoppe's effective ones.", "known_errors": ["Mean errors of r²SCAN+rVV10 against measurements at room temperature, with marks that were set beforehand: undoped wurtzites' stiffness, 5% on 15 values (mark 10%); undoped wurtzites' piezoelectric constants, 17% on 6 values (mark 20%); undoped wurtzites' static permittivity, 8% on 5 values (mark 15%); d33 in wurtzite alloys other than AlScN, 57% on 4 values (mark 30%), which misses; their gain in d33, 37% on 6 changes with doping (mark 50%); wurtzites' optical permittivity, 12% on 11 values (mark 10%) and 37% on 5 changes with doping (mark 50%), which misses.", "For ZnO and its alloys alone, the sizes were off by these amounts: static permittivity +12 to +18% (2 values); constants e +9 to +43% (3 values); constants d +71 to +122% (2 values); stiffness −19 to +14% (5 values); optical permittivity +13 to +20% (7 values).", "Most alloys' measured values are films' or resonators', and laboratories differ by up to about half, so that error may not all be the method's. Strained films, GaN's piezoelectric constants and hosts other than AlN, GaN and ZnO weren't checked against measurements.", "Against denser k-meshes, in three alloys, the semilocal permittivities, stiffnesses and e33 moved by 0.2% at most, and the shears' e by under 2%.", "In 8 polar cells VASP, along our DFT code's patterns of shifts, differed on average by 12.6% in the ions' part of ε33, 1.2% in e33 and 0.3% in C33.", "In 12 nitride alloys, the standard deviation between two or three quasi-random arrangements was 0 to 8% in e33, 1 to 12% in d33f and 0 to 5% in ε33."], "phases": {"wurtzite": {"static_permittivity_33": {"r²SCAN+rVV10": 9.79, "r²SCAN": 9.95, "PBEsol": 10.95, "LDA": 10.27, "HSE06": 9.57}, "static_permittivity_11": {"r²SCAN+rVV10": 8.79, "r²SCAN": 8.88, "PBEsol": 9.95, "LDA": 9.36, "HSE06": 8.33}, "optical_permittivity_33": {"r²SCAN+rVV10": 4.26, "r²SCAN": 4.21, "PBEsol": 5.0, "LDA": 4.85, "HSE06": 3.67}, "optical_permittivity_11": {"r²SCAN+rVV10": 4.2, "r²SCAN": 4.15, "PBEsol": 4.97, "LDA": 4.81, "HSE06": 3.62}, "e33_C_per_m2": {"r²SCAN+rVV10": 1.32, "r²SCAN": 1.23, "PBEsol": 1.21, "LDA": 1.31, "HSE06": 1.1}, "e31_C_per_m2": {"r²SCAN+rVV10": -0.68, "r²SCAN": -0.64, "PBEsol": -0.64, "LDA": -0.69, "HSE06": -0.57}, "e15_C_per_m2": {"r²SCAN+rVV10": -0.51, "r²SCAN": -0.47, "PBEsol": -0.47, "LDA": -0.51, "HSE06": -0.41}, "d33_pm_per_V": {"r²SCAN+rVV10": 13.8, "r²SCAN": 12.5, "PBEsol": 12.6, "LDA": 12.8, "HSE06": 10.6}, "d31_pm_per_V": {"r²SCAN+rVV10": -6.6, "r²SCAN": -6.0, "PBEsol": -6.1, "LDA": -6.2, "HSE06": -5.0}, "d15_pm_per_V": {"r²SCAN+rVV10": -13.7, "r²SCAN": -12.3, "PBEsol": -13.0, "LDA": -13.5, "HSE06": -9.7}, "d33f_pm_per_V": {"r²SCAN+rVV10": 6.85, "r²SCAN": 6.45, "PBEsol": 6.44, "LDA": 6.34, "HSE06": 5.82}, "e31f_C_per_m2": {"r²SCAN+rVV10": -1.38, "r²SCAN": -1.27, "PBEsol": -1.25, "LDA": -1.37, "HSE06": -1.1}, "thickness_coupling_kt2_percent": {"r²SCAN+rVV10": 9.5, "r²SCAN": 8.3, "PBEsol": 7.4, "LDA": 8.3, "HSE06": 7.0}, "C33_GPa": {"r²SCAN+rVV10": 193, "r²SCAN": 191, "PBEsol": 188, "LDA": 206, "HSE06": 189}, "C11_GPa": {"r²SCAN+rVV10": 198, "r²SCAN": 196, "PBEsol": 189, "LDA": 206, "HSE06": 199}, "C12_GPa": {"r²SCAN+rVV10": 120, "r²SCAN": 115, "PBEsol": 110, "LDA": 124, "HSE06": 108}, "C13_GPa": {"r²SCAN+rVV10": 102, "r²SCAN": 97, "PBEsol": 94, "LDA": 107, "HSE06": 90}, "C44_GPa": {"r²SCAN+rVV10": 37, "r²SCAN": 38, "PBEsol": 36, "LDA": 38, "HSE06": 42}, "sound_speed_along_c_km_per_s": {"r²SCAN+rVV10": 6.22, "r²SCAN": 6.18, "PBEsol": 6.08, "LDA": 6.28, "HSE06": 6.12}, "gap_eV": {"r²SCAN+rVV10": 1.1, "r²SCAN": 1.14, "PBEsol": 0.65, "LDA": 0.71, "HSE06": 2.37}, "lattice_constants_A": {"r²SCAN+rVV10": [3.217, 5.159], "r²SCAN": [3.228, 5.177], "PBEsol": [3.222, 5.18], "LDA": [3.18, 5.116], "HSE06": [3.24, 5.19]}, "what_explains_them_in_r²SCAN+rVV10": {"c_over_a": 1.604, "mean_u": 0.3821, "least_and_most_buckling_of_a_column_A": [0.54, 0.65], "volume_per_cation_site_A3": 23.12, "density_g_per_cm3": 5.521, "by_element": {"Zn": {"coordination": 3.9, "bond_A": 1.961, "bader_charge_e": 1.29, "born_charge_11_33_e": [2.07, 2.1], "shift_against_O_pm_per_MV_per_cm": 0.36, "shift_against_O_pm_per_percent_of_strain": 1.41}, "Li": {"coordination": 4.0, "bond_A": 1.955, "bader_charge_e": 0.89, "born_charge_11_33_e": [1.03, 1.08], "shift_against_O_pm_per_MV_per_cm": 0.27, "shift_against_O_pm_per_percent_of_strain": 0.59}, "Ga": {"coordination": 4.0, "bond_A": 1.865, "bader_charge_e": 1.91, "born_charge_11_33_e": [2.8, 2.77], "shift_against_O_pm_per_MV_per_cm": 0.27, "shift_against_O_pm_per_percent_of_strain": 1.07}, "O": {"coordination": 3.9, "bond_A": 1.952, "bader_charge_e": -1.3, "born_charge_11_33_e": [-2.04, -2.07]}}, "effective_polar_frequency_11_33_per_cm": [397, 367], "ions'_part_of_the_permittivity_33": {"linear": 5.53, "between fields of ±1 MV/cm": 5.53}, "with_the_ions_clamped": {"e33_C_per_m2": -0.6, "C33_GPa": 307}, "ions'_part_of_e33_C_per_m2": {"linear": 1.92, "between strains of ±0.5%": 1.92}}}}, "changes": {"from": "ZnO, stress-free", "the wurtzite phase's static permittivity along c": {"r²SCAN+rVV10": 0.27, "r²SCAN": 0.3, "PBEsol": 0.09, "LDA": 0.16, "HSE06": 0.53, "methods_agree_on_the_sign": "yes"}, "the wurtzite phase's e33, in C/m²": {"r²SCAN+rVV10": -0.01, "r²SCAN": -0.03, "PBEsol": -0.04, "LDA": -0.01, "HSE06": -0.06, "methods_agree_on_the_sign": "too close to tell"}, "the wurtzite phase's d33 with its plane clamped, in pm/V": {"r²SCAN+rVV10": 0.9, "r²SCAN": 0.74, "PBEsol": 0.69, "LDA": 0.83, "HSE06": 0.52, "methods_agree_on_the_sign": "yes"}, "the wurtzite phase's thickness coupling kt², in %": {"r²SCAN+rVV10": 0.9, "r²SCAN": 0.5, "PBEsol": 0.5, "LDA": 0.8, "HSE06": -0.1, "methods_agree_on_the_sign": "too close to tell"}, "the wurtzite phase's C33, in GPa": {"r²SCAN+rVV10": -30, "r²SCAN": -30, "PBEsol": -29, "LDA": -33, "HSE06": -30, "methods_agree_on_the_sign": "yes"}}, "r²SCAN+rVV10_structure_of_the_wurtzite_phase": {"cell_A": [[9.651, 0.0, 0.0], [0.0, 11.144, 0.0], [0.0, 0.0, 10.318]], "fractional_positions": {"Zn": "0.9976 0.9988 0.9963; 0.1690 0.2490 0.9975; 0.0017 0.1642 0.2490; 0.1675 0.4136 0.2512; 0.0039 0.9988 0.5010; 0.1706 0.2440 0.5027; 0.0015 0.1654 0.7509; 0.1730 0.4191 0.7505; 0.0008 0.5003 0.9978; 0.1701 0.7524 0.9910; 0.0010 0.6697 0.2530; 0.1695 0.9207 0.2545; 0.0003 0.5014 0.5077; 0.1650 0.7552 0.5098; 0.0020 0.6685 0.7538; 0.1724 0.9164 0.7457; 0.3380 0.9999 0.9921; 0.5017 0.2470 0.9922; 0.3344 0.1631 0.2511; 0.4966 0.4123 0.2478; 0.4972 0.2452 0.5059; 0.3377 0.1658 0.7441; 0.3365 0.5012 0.9902; 0.4985 0.7541 0.9857; 0.5014 0.9238 0.2485; 0.4984 0.7578 0.5091; 0.4977 0.9180 0.7496; 0.8300 0.2450 0.9959; 0.6630 0.1622 0.2446; 0.6605 0.0003 0.4976; 0.8315 0.2446 0.5040; 0.6618 0.1664 0.7535; 0.8304 0.4150 0.7536; 0.6633 0.4969 0.9892; 0.8309 0.7559 0.9958; 0.8305 0.9215 0.2497; 0.6640 0.4984 0.5103; 0.8348 0.7537 0.5058; 0.6617 0.6652 0.7517; 0.8300 0.9192 0.7535", "Li": "0.3342 0.0000 0.5001; 0.4992 0.4170 0.7518; 0.3346 0.6666 0.7525; 0.6668 0.9997 0.9977", "Ga": "0.3332 0.6651 0.2497; 0.3343 0.4992 0.5078; 0.8344 0.4160 0.2526; 0.6673 0.6664 0.2539", "O": "0.0005 0.9982 0.1898; 0.1665 0.2513 0.1902; 0.9999 0.1688 0.4387; 0.1743 0.4227 0.4431; 0.9997 0.9995 0.6907; 0.1657 0.2524 0.6912; 0.0006 0.1679 0.9428; 0.1666 0.4179 0.9431; 0.9924 0.4970 0.1971; 0.1760 0.7442 0.1944; 0.9998 0.6657 0.4412; 0.1673 0.9141 0.4398; 0.9990 0.4991 0.6949; 0.1676 0.7473 0.6946; 0.9988 0.6674 0.9486; 0.1662 0.9180 0.9401; 0.3331 0.9981 0.1846; 0.4993 0.2515 0.1878; 0.3340 0.1685 0.4373; 0.4920 0.4239 0.4394; 0.3341 0.0011 0.6875; 0.5015 0.2542 0.6910; 0.3322 0.1673 0.9376; 0.4991 0.4154 0.9451; 0.3320 0.5070 0.1940; 0.5009 0.7361 0.1976; 0.3337 0.6571 0.4327; 0.4990 0.9135 0.4344; 0.3335 0.5024 0.6818; 0.4994 0.7489 0.6923; 0.3339 0.6666 0.9459; 0.5037 0.9176 0.9404; 0.6674 0.9990 0.1868; 0.8328 0.2602 0.1941; 0.6657 0.1698 0.4354; 0.8329 0.4177 0.4330; 0.6667 0.0012 0.6862; 0.8339 0.2497 0.6914; 0.6675 0.1644 0.9421; 0.8345 0.4159 0.9471; 0.6750 0.5035 0.1999; 0.8243 0.7442 0.1954; 0.6660 0.6647 0.4333; 0.8331 0.9170 0.4396; 0.6681 0.4996 0.6936; 0.8320 0.7487 0.6936; 0.6672 0.6650 0.9470; 0.8324 0.9178 0.9417"}}, "run_times": ["one phase's search with PET-MAD, and its r²SCAN+rVV10 relaxations in our DFT code, 2 runs (96 atoms): 61 to 170 s each on 8 vCPUs (Intel Xeon).", "r²SCAN+rVV10 relaxations and responses to fields and strains, for 1 phase, in our DFT code (96 atoms): 5,962 s on 16 vCPUs (AMD EPYC).", "the phases relaxed again in r²SCAN, in our DFT code, with steps from PET-MAD (96 atoms): 35 s on 8 vCPUs (Intel Xeon).", "r²SCAN relaxations and responses to fields and strains, for 1 phase, in our DFT code (96 atoms): 3,393 s on 16 vCPUs (Intel Xeon).", "the phases relaxed again in PBEsol, in our DFT code, with steps from PET-MAD (96 atoms): 52 s on 8 vCPUs (AMD EPYC).", "PBEsol relaxations and responses to fields and strains, for 1 phase, in our DFT code (96 atoms): 3,857 s on 16 vCPUs (AMD EPYC 9755).", "the phases relaxed again in LDA, in our DFT code, with steps from PET-MAD (96 atoms): 159 s on 8 vCPUs (Intel Xeon).", "LDA relaxations and responses to fields and strains, for 1 phase, in our DFT code (96 atoms): 3,239 s on 16 vCPUs (Intel Xeon 6975P-C).", "HSE06 relaxations and responses to fields and strains, for 1 phase, in our DFT code (96 atoms): 9,755 s on 16 vCPUs (AMD EPYC)."]}